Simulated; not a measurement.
{"formula": "Mg2TiRh5B2", "space_group": "P4/mbm", "property": "surface energy and work function", "of": {"face": "(1 1 0)", "terminations": ["B, with MgRh2 at 0.71 Å beneath it as cut", "2 Rh, with Mg2Rh2B2 at 1.41 Å beneath it as cut"]}, "method": {"name": "r²SCAN on a slab", "program": "dft", "known_error": "In our r²SCAN tests, work functions were 0.2 eV too low on average and up to 0.7 (37 faces of 16 crystals), and five elements' mean surface energies within 21% of measurement; compounds' are untested."}, "notes": ["The surface stress is rough: in our test on one face of a metal, it went from 0.8 to 1.9 N/m with the mesh and the thickness.", "The cut breaks 25.7 Mg–Rh (2.76 to 2.93 Å), 15.4 Rh–Rh (2.75 to 3.02 Å), 10.3 Mg–B (2.86 Å), 10.3 Ti–Rh (2.59 Å) and 5.1 Rh–B (2.20 Å) bonds per nm², for the two new faces together.", "The slab's two sides differ, so its energy and stress are their means, and any pair of numbers is in the order of the terminations.", "The slab is bare and stoichiometric. A learned potential (PET-OMat) chose its cut and starting positions, from which r²SCAN relaxed it, with its middle held. A reconstruction may have been missed, and no other thickness was tried."], "structure": {"cell": {"a": 9.388, "c": 2.936}, "sites": [["Mg", "4g", 0.1764, 0.6764, 0], ["Ti", "2a", 0, 0, 0], ["Rh", "2c", 0, 0.5, 0.5], ["Rh", "8j", 0.071, 0.2163, 0.5], ["B", "4g", 0.3764, 0.8764, 0]], "relaxed_in": "r²SCAN", "starting_structure": "a calculated one from the Materials Cloud three-dimensional crystals database, as copied in the data set Massive Atomic Diversity", "slab": {"atoms": 40, "thickness_A": 13.3, "surface_cell": {"a": 2.94, "b": 13.28, "gamma": 90.0}}}, "values": {"mean_surface_energy_J_per_m2": 2.25, "work_function_eV": [4.06, 4.04], "mean_tensile_surface_stress_averaged_over_directions_N_per_m": 0.8, "outer_atoms_move_out_from_slab_middle_A": [{"B": -0.36}, {"Rh": -0.21}]}, "ground_state": {"method": "r²SCAN", "program": "dft", "energy_above_hull_meV_per_atom": 2, "magnetic_order": "none"}, "notes_on_the_results": {"notes": ["Another cut of this face gives 2.17 J/m², as the mean of its two sides.", "Another cut of this face gives 2.33 J/m²."]}, "run_times": {"this_property": ["The learned potential PET-OMat, first guess at the structure, which DFT may not use (20 atoms): 8 s on 4 vCPUs (AMD EPYC).", "The learned potential PET-OMat, screening and relaxations of candidate slabs, 3 runs (at most 112 atoms): from 59 s (1 face) to 3.1 min (9 faces) on 16 vCPUs (AMD EPYC), summing to 6.2 min.", "r²SCAN relaxation in a fixed cell, 7 runs (cell with vacuum): from 59 s (40 atoms, 39 k-points, 5 steps) to 5.8 min (60 atoms, 26 k-points, 5 steps) on 16 vCPUs (Intel Xeon), summing to 18 min.", "r²SCAN single point, 11 runs: from 28 s (20 atoms, 950 k-points) to 3.5 min (60 atoms, 57 k-points, cell with vacuum) on 16 vCPUs (Intel Xeon), summing to 19 min.", "Together these used 11 vCPU-hours.", "These runs were for 7 cuts of its faces together."]}}